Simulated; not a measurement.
{"formula": "Ca2RhTiO6", "space_group": "P2_1/c", "property": "plasma frequency and Fermi velocity", "method": {"name": "r²SCAN", "program": "The DFT code and BoltzTraP2 26.3.1", "known_error": "In our tests on 28 metals, its plasma frequencies missed the measured ones by 13% in the median and were mostly too high, most of all in the magnets Fe and FeSn, at 1.7 and 2.6 times the measured."}, "notes": ["BoltzTraP2 interpolated the bands from 683 irreducible k-points. The sums over the Fermi surface are at 300 K, without spin–orbit coupling. The plasma frequency is Drude's, unscreened. All electrons are taken to have one mean free path λ, which isn't calculated. Correlations that make electrons heavier are left out.", "These are the figures of the magnetic order that is given, and can change much with that order.", "The remaining notes are on the crystal's structure and ground state.", "Without a U, r²SCAN can turn an insulating oxide or halide with moments into a metal.", "r²SCAN can give a metal moments that are too large, or that the real one lacks, and can choose the wrong order."], "caution": "The crystal's structure or ground state is in some doubt; see the notes after the results.", "values": {"plasma_frequency_eV": 1.49, "rms_fermi_velocity_1e5_m_per_s": 1.54, "resistivity_times_mean_free_path_1e-16_ohm_m2": 36.4, "lowest_plasma_frequency_eV": 1.37, "highest_plasma_frequency_eV": 1.58, "resistivity_times_mean_free_path_along_best_axis_1e-16_ohm_m2": 33.7, "resistivity_times_mean_free_path_along_worst_axis_1e-16_ohm_m2": 40.8, "spin_polarisation_of_current_percent": -100}, "structure": {"cell": {"a": 5.36, "b": 5.476, "c": 9.315, "beta": 125.03}, "sites": [["Ca", "4e", 0.2388, 0.0488, 0.7497], ["Rh", "2a", 0, 0, 0], ["Ti", "2d", 0.5, 0, 0.5], ["O", "4e", 0.1645, 0.2045, 0.458], ["O", "4e", 0.2542, 0.7101, 0.4564], ["O", "4e", 0.334, 0.0206, 0.2524]], "relaxed_in": "r²SCAN", "starting_structure": "a calculated one from the Alexandria database"}, "ground_state": {"method": "r²SCAN", "program": "dft", "energy_above_hull_meV_per_atom": 22, "magnetic_order": "ferromagnetic"}, "notes_on_the_results": {"notes": ["The plasma frequency is 1.58 eV along b, 1.50 at 12° from a and 1.37 at 12° from the normal to the ab plane, with a root mean square of 1.49.", "The resistivity times λ is 33.7 × 10⁻¹⁶ Ω m² along b, 35.5 at 10° from a and 40.8 at 10° from the normal to the ab plane, with a harmonic mean of 36.4.", "The mean plasma frequency is 0.00 eV for the majority spin and 1.49 eV for the minority spin, which add in squares. In these sums the two spins have 0.00 and 0.40 states per eV and atom. With one relaxation time, the current's spin polarisation is 100%, in favour of the minority spin.", "The remaining notes are on the crystal's structure and ground state.", "The ground state leaves out spin–orbit coupling, which is strong on Rh, and can change or remove the moments, and with them the order and any gap."]}, "run_times": {"this_property": ["r²SCAN single point with band energies, 6 runs (20 atoms, 576 k-points, spin-polarised): from 69 s (bands at 104 k-points) to 2.2 min (bands at 260 k-points) on 16 vCPUs (AMD EPYC), summing to 10 min.", "BoltzTraP2, band interpolation and Boltzmann transport, 3 runs (20 atoms, 10 bands): from 3 s (104 irreducible k-points) to 5 s (683 irreducible k-points) on 4 vCPUs (AMD EPYC), summing to 12 s.", "Together these used 2.8 vCPU-hours."]}}